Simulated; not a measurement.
{"formula": "Ti6Sn2Sb", "space_group": "P-62m", "property": "plasma frequency and Fermi velocity", "method": {"name": "r²SCAN", "program": "The DFT code and BoltzTraP2 26.3.1", "known_error": "In our tests on 28 metals, its plasma frequencies missed the measured ones by 13% in the median and were mostly too high, most of all in the magnets Fe and FeSn, at 1.7 and 2.6 times the measured."}, "notes": ["BoltzTraP2 interpolated the bands from 273 irreducible k-points. The sums over the Fermi surface are at 300 K, without spin–orbit coupling. The plasma frequency is Drude's, unscreened. All electrons are taken to have one mean free path λ, which isn't calculated. Correlations that make electrons heavier are left out."], "values": {"plasma_frequency_eV": 1.97, "rms_fermi_velocity_1e5_m_per_s": 2.48, "resistivity_times_mean_free_path_1e-16_ohm_m2": 33.4, "lowest_plasma_frequency_eV": 1.26, "highest_plasma_frequency_eV": 2.91, "resistivity_times_mean_free_path_along_best_axis_1e-16_ohm_m2": 15.5, "resistivity_times_mean_free_path_along_worst_axis_1e-16_ohm_m2": 78.6}, "structure": {"cell": {"a": 7.312, "c": 3.69}, "sites": [["Ti", "3f", 0.2623, 0, 0], ["Ti", "3g", 0.6016, 0, 0.5], ["Sn", "2c", "1/3", "2/3", 0], ["Sb", "1b", 0, 0, 0.5]], "relaxed_in": "r²SCAN", "starting_structure": "a calculated one from the Alexandria database"}, "ground_state": {"method": "r²SCAN", "program": "dft", "energy_above_hull_meV_per_atom": 66, "magnetic_order": "none"}, "notes_on_the_results": {"notes": ["The plasma frequency is 1.26 eV in the ab plane and 2.91 along c, with a root mean square of 1.97. On their own k-mesh, these sums have 0.46 states per eV and atom at the Fermi level.", "The resistivity times λ is 78.6 × 10⁻¹⁶ Ω m² in the ab plane and 15.5 along c, with a harmonic mean of 33.4."]}, "run_times": {"this_property": ["r²SCAN single point with band energies (9 atoms, 396 k-points, bands at 56 k-points): 20 s on 4 vCPUs (AMD EPYC).", "r²SCAN single point with band energies, 4 runs (9 atoms, 396 k-points): from 10 s (bands at 120 k-points) to 18 s (bands at 320 k-points) on 16 vCPUs (AMD EPYC), summing to 57 s.", "BoltzTraP2, band interpolation and Boltzmann transport, 3 runs (9 atoms, 9 bands): from 4 s (120 irreducible k-points) to 5 s (273 irreducible k-points) on 4 vCPUs (AMD EPYC), summing to 14 s.", "Together these used 17 vCPU-minutes."]}}